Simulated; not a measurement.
{"formula": "Ni4Al", "space_group": "I4/m", "property": "magnetic ordering temperature, exchange couplings and magnons", "method": {"name": "r²SCAN linear response, with a classical Monte Carlo", "program": "The DFT code and UppASD 6.0.2"}, "notes": ["The spins are turned slightly, with all the electrons free to relax, and the energy is mapped on E = −Σ J e·e over pairs of unit vectors, so a positive J favours parallel spins.", "The Curie–Weiss temperature is much rougher than an ordering temperature, and can have the wrong sign where couplings compete.", "A coupling's neighbours are the number of such pairs that an atom of its first site has, on average."], "caution": "Some of these results are doubtful; see the notes after them.", "structure": {"cell": {"a": 5.55, "c": 3.546}, "sites": [["Ni", "8h", 0.197, 0.3998, 0], ["Al", "2a", 0, 0, 0]], "relaxed_in": "r²SCAN", "starting_structure": "a calculated one from the Alexandria database"}, "values": {"curie_temperature_K": 205, "mean_field_temperature_K": 268, "curie_weiss_temperature_K": 268, "model_keeps_the_order": true, "magnon_bandwidth_meV": 588, "mean_spins_with_what_they_induce_μB": {"Ni": 0.39}, "chief_couplings": [{"pair": "Ni–Ni", "distance_Å": 2.45, "neighbours": 1, "J_meV": 9.8}, {"pair": "Ni–Ni", "distance_Å": 2.48, "neighbours": 4, "J_meV": 6.1}, {"pair": "Ni–Ni", "distance_Å": 2.5, "neighbours": 2, "J_meV": 11.2}, {"pair": "Ni–Ni", "distance_Å": 2.5, "neighbours": 2, "J_meV": 6.8}, {"pair": "Ni–Ni", "distance_Å": 3.5, "neighbours": 2, "J_meV": -2.0}, {"pair": "Ni–Ni", "distance_Å": 3.54, "neighbours": 3, "J_meV": -2.2}, {"pair": "Ni–Ni", "distance_Å": 4.31, "neighbours": 16, "J_meV": {"from": -0.6, "to": 0.9}}]}, "ground_state": {"method": "r²SCAN", "program": "dft", "energy_above_hull_meV_per_atom": 49, "magnetic_order": "ferromagnetic"}, "notes_on_the_results": {"notes": ["In this calculation it is a metal.", "All of one atom's couplings add up to: Ni +69.2 meV. The model fades them out between 12 and 24 Å, and each sum is of the faded ones, though the chief couplings are given whole.", "In the model this order is stable against every small turn, so no spiral, canting or other order lies lower.", "Moments this small change their size as they turn, which the model leaves out, so the temperatures may be wrong by a factor of two or more. Couplings that oppose this order cancel 35% of those that favour it. The Monte Carlo's figure is sensitive to errors in that share.", "The magnons are from linear spin-wave theory without anisotropy, and the stiffness D of ħω = Dq² is 450 meV Å². That is an exchange stiffness A of 5.1 pJ/m. But the long waves depend too much on distant couplings for that to be given as a value. The higher magnons would be broadened by the electrons' spin flips. The model holds these small moments at a fixed size, so its magnons may be far off.", "The response is on a k-mesh of 2,430 points, with a smearing of 0.1 eV.", "A metal's distant couplings converge slowly. In our test on 142 metals of up to 16 atoms, by the force theorem, a k-mesh 1.5 times as fine, with the couplings faded out by 36 Å, changed the mean-field temperature by a median 1%. It changed those stiffnesses and magnon speeds that we would give as values by a median 3%, and one in ten by over 14%, and it reversed the order's stability against small turns in 9 of the metals.", "The remaining notes are on the crystal's structure and ground state.", "DFT often gives a metal weak moments that the real one lacks, so this one's may not be real."]}, "run_times": {"this_property": ["r²SCAN single point (5 atoms, 256 k-points, spin-polarised, light settings): 6 s on 4 vCPUs (AMD EPYC).", "r²SCAN single point with exchange couplings (5 atoms, 2,430 k-points, spin-polarised): 16 min on 8 vCPUs (Intel Xeon).", "UppASD, classical Heisenberg Monte Carlo temperature scan with the model's ground state and spin waves (4 spins and 8,548 couplings per cell, supercells of some thousands of spins): 13 min on 4 vCPUs (AMD EPYC).", "Together these used 3.0 vCPU-hours."]}}